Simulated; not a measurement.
{"material": "amorphous SiO₂/largely crystalline HfO₂ with an oxide layer of 75% Ge and 25% Nb", "family": "dipole layers between amorphous silica and largely crystalline hafnia", "design": {"dopant": "Nb", "codopant": "Ge", "share": 75}, "added_cations_1e14_per_cm2": {"Ge": 5.44, "Nb": 1.81}, "method": "Learned potentials made this structure. NEP89 quenched the two films, and PET-MAD relaxed them, and then, with every mass set to 25 u, melted the middle of the stack at 5000 K, held it at 3200 K for 4.5 ps, cooled it to 1400 K in 9 ps and then to 100 K, and relaxed it. r²SCAN at 500 eV (PAW, Γ point, dipole correction) then relaxed it for up to 12 steps, towards 0.12 eV/Å. Atoms tagged 0 stayed where the potentials put them, and those tagged 2 moved as one body. The undoped stacks' and crystalline oxides' values were calculated beforehand in the DFT code, with the same PAW files. A threshold shift is the vacuum step of a blank, which is the same stack with a layer of HfO₂, less this stack's.", "check_against_measurements": "This method missed its check: for six elements, differences between mean shifts were 0.32 V off, where 0.25 was allowed and predicting no change gives 0.44. That supports a large change's direction, and not its size. The other quantities are unchecked. No measured shift was compared for Ge. No measured shift was compared for Nb.", "limits": "There is no silicon channel, gate metal or fixed charge, and the layer was put at the interface by hand. The potentials have no explicit long-range electrostatics. PET-MAD's energies favour large dipoles more than r²SCAN's do, so it probably exaggerates differences between layers. The slab's free faces can set its gap. The melt's height is fixed by an assumed volume for each oxide, which the added thickness mostly repeats.", "note": "This is one small glass. Its step scatters from glass to glass by 0.6 to 1.2 V, depending on the layer, so only the mean of many is a prediction. A state's shares are as the DFT code divides it among the atoms, and another division would give other shares.", "zero_of_the_shifts": "The blank only adds HfO₂ to HfO₂, which should shift nothing, yet its vacuum step lies 0.26 ± 0.05 V from that of the stack with no layer, for an unknown cause. So the zero of these shifts is unsure by about that much, and those from the blank were mostly more negative than the measured ones. This layer's mean shift is negative from the blank and positive from the stack with no layer, so the calculation doesn't show which way it moves a threshold.", "threshold_shift_of_all_cells_V": {"mean": -0.084, "standard_error": 0.078, "cells": 128, "mean_from_the_stack_with_no_layer": 0.18}, "r2SCAN": {"vacuum_step_hafnia_less_silica_eV": -1.08, "slab_gap_eV": 3.139, "highest_filled_state_shares": {"Si": 0.0, "O": 0.93, "Hf": 0.04, "Ge": 0.0, "Nb": 0.02}, "lowest_empty_state_shares": {"Si": 0.0, "O": 0.32, "Hf": 0.07, "Ge": 0.0, "Nb": 0.61}, "threshold_shift_V": -0.704, "largest_force_left_eV_per_angstrom": 0.084, "dopants": {"Ge": {"effective_coordination_number": 4.1, "oxygen_bond_angstrom": 1.766, "share_of_its_oxygens_on_Si": 0.43, "share_of_its_oxygens_on_Hf": 0.39}, "Nb": {"effective_coordination_number": 5.1, "oxygen_bond_angstrom": 1.953, "share_of_its_oxygens_on_Si": 0.17, "share_of_its_oxygens_on_Hf": 0.67}}, "Si_O_Si_bridges": 39, "oxygens_on_one_Si": 18, "O_O_bonds": 0}, "structure_from_the_learned_potentials": {"cell_angstrom": [10.5, 10.5, 29.0], "elements": "Si Si Si O O Si O Si O O O O O Si O Si O Si O O O Si O O Si O O O O O Si Si Si O Si Si O Si O O O O Si O Si O O O O O Si Si O O O Si Si O O O Si O O Si O O O O O O O O O O Hf O Hf Hf Hf O O Hf O O O O O O Hf Hf O Hf Hf O O Hf Hf O O Hf Hf Hf O O O Hf O Hf O Hf Hf O O O O O Hf O O Hf O O O O O O O O O O Hf O O O O O Hf O O Hf O O O Hf O O O Ge Ge O O O O O O O Ge Nb O Ge O O O O Ge Nb O Ge O", "tags": "0111111110000101010111011111001000110011111001111100000000010000100101112111222211211221122121221212212121112212111211221111212112112221212222211111111111111111111111111", "positions_angstrom": [[6.223, 4.49, 6.523], [6.295, 4.287, 9.61], [9.138, 2.011, 10.708], [2.394, 2.419, 14.311], [8.73, 10.351, 13.274], [2.415, 5.977, 9.756], [1.231, 5.001, 9.112], [9.609, 3.523, 13.184], [1.684, 7.183, 10.524], [4.187, 0.811, 5.873], [7.568, 8.087, 5.974], [6.368, 3.982, 8.051], [7.666, 4.291, 5.775], [5.191, 7.34, 16.478], [9.73, 7.758, 7.456], [2.163, 2.992, 12.822], [4.166, 2.169, 8.067], [6.642, 8.39, 11.635], [9.373, 4.705, 7.71], [10.161, 0.79, 10.887], [2.496, 8.55, 17.808], [3.162, 0.572, 11.522], [4.89, 8.663, 6.328], [9.441, 2.651, 14.573], [7.827, 4.416, 19.311], [5.785, 5.79, 9.744], [7.676, 7.104, 11.533], [7.053, 9.752, 10.838], [3.679, 10.112, 8.166], [10.27, 10.38, 7.183], [7.383, 10.483, 9.411], [9.988, 9.17, 8.197], [6.169, 7.696, 6.783], [6.127, 0.39, 8.348], [5.181, 7.22, 9.406], [4.524, 4.454, 11.638], [9.416, 6.224, 5.426], [9.2, 7.764, 5.921], [9.892, 3.279, 10.064], [3.694, 3.751, 12.881], [10.464, 8.758, 11.411], [2.34, 9.802, 10.948], [1.27, 8.728, 10.409], [8.571, 9.499, 8.874], [10.389, 3.931, 8.722], [5.242, 8.014, 10.832], [7.906, 1.494, 9.8], [7.664, 4.378, 10.494], [3.642, 6.822, 8.908], [2.294, 1.989, 11.556], [9.216, 4.729, 6.08], [3.746, 9.859, 6.546], [6.428, 7.874, 8.407], [5.076, 3.48, 5.918], [2.205, 9.547, 6.006], [0.645, 10.102, 5.85], [0.906, 2.618, 6.18], [0.977, 9.071, 8.817], [0.717, 1.18, 5.378], [5.22, 3.462, 10.528], [3.995, 2.358, 6.447], [5.842, 6.102, 6.485], [2.51, 2.918, 6.055], [4.596, 0.791, 8.829], [4.364, 0.798, 10.425], [0.59, 2.769, 7.8], [10.373, 3.712, 5.504], [3.616, 0.352, 13.059], [10.183, 8.895, 5.155], [0.219, 9.102, 16.606], [3.814, 6.662, 15.904], [5.772, 5.186, 12.44], [9.606, 4.59, 22.023], [7.818, 8.315, 20.317], [9.726, 2.284, 19.84], [0.769, 6.076, 20.083], [0.857, 0.455, 22.316], [6.106, 8.363, 23.413], [2.602, 3.116, 23.415], [6.106, 9.837, 22.024], [4.356, 3.295, 19.813], [6.041, 2.181, 19.74], [6.105, 1.864, 21.83], [2.654, 0.594, 18.312], [4.808, 8.894, 16.635], [4.354, 1.82, 23.788], [0.855, 1.825, 23.788], [4.45, 0.78, 20.157], [6.083, 7.501, 19.739], [9.605, 3.118, 23.415], [2.607, 9.84, 22.03], [9.554, 7.616, 19.734], [6.102, 3.115, 23.415], [2.464, 8.976, 15.025], [0.856, 7.073, 23.789], [9.608, 8.367, 23.417], [4.437, 10.078, 18.206], [2.606, 1.867, 21.83], [8.762, 2.486, 12.223], [4.355, 0.453, 22.315], [4.353, 5.701, 22.308], [7.897, 1.135, 14.578], [6.108, 7.113, 21.826], [4.385, 6.045, 20.163], [7.851, 1.82, 23.786], [0.854, 10.07, 18.274], [5.526, 6.562, 17.892], [2.611, 2.1, 19.693], [7.856, 7.07, 23.782], [0.855, 5.706, 22.312], [4.315, 4.673, 18.263], [0.851, 4.267, 23.842], [10.334, 1.448, 18.095], [4.633, 3.865, 16.44], [0.915, 3.367, 19.967], [4.354, 4.261, 23.836], [0.913, 4.677, 18.352], [6.455, 4.001, 18.549], [9.611, 1.869, 21.832], [2.606, 8.365, 23.415], [4.327, 8.608, 19.658], [8.518, 1.445, 16.508], [7.434, 9.892, 15.688], [7.907, 0.892, 19.7], [7.854, 4.262, 23.838], [7.776, 5.883, 20.003], [9.608, 9.84, 22.028], [9.281, 4.065, 18.683], [0.819, 0.78, 20.218], [6.104, 4.587, 22.023], [2.589, 7.333, 19.675], [2.596, 5.94, 18.231], [4.357, 7.068, 23.782], [2.604, 7.116, 21.828], [9.616, 7.119, 21.829], [3.841, 0.923, 15.782], [7.854, 5.702, 22.311], [0.868, 8.619, 19.738], [2.602, 4.589, 22.027], [7.855, 0.451, 22.315], [4.358, 9.51, 23.84], [7.854, 9.512, 23.841], [0.858, 9.515, 23.845], [4.428, 2.629, 14.994], [8.993, 7.617, 14.911], [6.551, 9.156, 18.368], [9.59, 6.76, 17.852], [7.474, 5.409, 11.925], [7.404, 8.379, 14.765], [6.552, 8.675, 13.234], [0.968, 0.952, 15.916], [7.828, 3.232, 20.441], [9.215, 9.482, 18.505], [0.692, 3.723, 12.794], [3.282, 5.181, 10.891], [1.041, 6.642, 15.946], [10.048, 7.536, 16.326], [7.753, 10.482, 17.955], [0.956, 0.201, 13.327], [10.259, 2.174, 16.388], [6.434, 7.123, 15.484], [5.931, 1.075, 18.001], [6.225, 2.074, 14.344], [2.564, 3.474, 18.16], [10.157, 10.228, 12.299], [2.337, 0.298, 14.674], [0.314, 3.787, 16.626], [2.43, 7.695, 16.226], [8.747, 4.915, 13.053]]}, "structure_after_r2SCAN": {"cell_angstrom": [10.5, 10.5, 29.0], "elements": "Si Si Si O O Si O Si O O O O O Si O Si O Si O O O Si O O Si O O O O O Si Si Si O Si Si O Si O O O O Si O Si O O O O O Si Si O O O Si Si O O O Si O O Si O O O O O O O O O O Hf O Hf Hf Hf O O Hf O O O O O O Hf Hf O Hf Hf O O Hf Hf O O Hf Hf Hf O O O Hf O Hf O Hf Hf O O O O O Hf O O Hf O O O O O O O O O O Hf O O O O O Hf O O Hf O O O Hf O O O Ge Ge O O O O O O O Ge Nb O Ge O O O O Ge Nb O Ge O", "tags": "0111111110000101010111011111001000110011111001111100000000010000100101112111222211211221122121221212212121112212111211221111212112112221212222211111111111111111111111111", "positions_angstrom": [[6.223, 4.49, 6.523], [6.263, 4.308, 9.602], [9.086, 2.005, 10.629], [2.206, 2.392, 14.224], [8.611, 10.266, 13.14], [2.398, 5.976, 9.706], [1.206, 5.007, 9.081], [9.478, 3.487, 13.096], [1.697, 7.175, 10.503], [4.187, 0.811, 5.873], [7.568, 8.087, 5.974], [6.368, 3.982, 8.051], [7.666, 4.291, 5.775], [4.868, 7.221, 16.215], [9.73, 7.758, 7.456], [2.028, 2.964, 12.73], [4.166, 2.169, 8.067], [6.501, 8.426, 11.565], [9.373, 4.705, 7.71], [10.066, 0.751, 10.78], [2.151, 8.458, 17.514], [3.102, 0.598, 11.476], [4.89, 8.663, 6.328], [9.276, 2.542, 14.425], [7.491, 4.319, 19.051], [5.715, 5.798, 9.716], [7.534, 7.139, 11.57], [6.991, 9.761, 10.782], [3.679, 10.112, 8.166], [10.27, 10.38, 7.183], [7.375, 10.487, 9.377], [9.988, 9.17, 8.197], [6.169, 7.696, 6.783], [6.127, 0.39, 8.348], [5.126, 7.218, 9.346], [4.455, 4.425, 11.61], [9.416, 6.224, 5.426], [9.2, 7.764, 5.921], [9.865, 3.282, 10.047], [3.576, 3.7, 12.808], [10.444, 8.723, 11.362], [2.34, 9.781, 10.933], [1.27, 8.713, 10.399], [8.571, 9.499, 8.874], [10.389, 3.931, 8.722], [5.126, 8.048, 10.742], [7.862, 1.519, 9.709], [7.63, 4.448, 10.473], [3.598, 6.811, 8.822], [2.199, 1.993, 11.441], [9.216, 4.729, 6.08], [3.746, 9.859, 6.546], [6.428, 7.874, 8.407], [5.076, 3.48, 5.918], [2.205, 9.547, 6.006], [0.645, 10.102, 5.85], [0.906, 2.618, 6.18], [0.977, 9.071, 8.817], [0.717, 1.18, 5.378], [5.2, 3.459, 10.51], [3.995, 2.358, 6.447], [5.842, 6.102, 6.485], [2.51, 2.918, 6.055], [4.596, 0.791, 8.829], [4.34, 0.813, 10.418], [0.59, 2.769, 7.8], [10.373, 3.712, 5.504], [3.526, 0.437, 13.028], [10.183, 8.895, 5.155], [-0.147, 9.05, 16.333], [3.504, 6.553, 15.609], [5.676, 5.172, 12.427], [9.264, 4.477, 21.751], [7.481, 8.212, 20.06], [9.391, 2.196, 19.588], [0.429, 5.987, 19.83], [0.515, 0.342, 22.044], [5.764, 8.251, 23.141], [2.26, 3.004, 23.143], [5.764, 9.725, 21.752], [4.02, 3.189, 19.57], [5.713, 2.088, 19.484], [5.764, 1.752, 21.558], [2.322, 0.481, 18.091], [4.501, 8.776, 16.372], [4.012, 1.708, 23.516], [0.514, 1.713, 23.516], [4.14, 0.677, 19.877], [5.743, 7.41, 19.479], [9.264, 3.006, 23.144], [2.265, 9.727, 21.758], [9.227, 7.527, 19.484], [5.761, 3.003, 23.143], [2.188, 8.907, 14.764], [0.514, 6.961, 23.517], [9.267, 8.255, 23.145], [4.117, 10.008, 17.909], [2.264, 1.755, 21.558], [8.633, 2.465, 12.117], [4.014, 0.341, 22.043], [4.012, 5.589, 22.037], [7.695, 1.05, 14.389], [5.767, 7.001, 21.554], [4.047, 5.941, 19.892], [7.51, 1.708, 23.514], [0.523, 9.975, 18.01], [5.19, 6.457, 17.632], [2.266, 2.006, 19.435], [7.515, 6.958, 23.51], [0.513, 5.594, 22.04], [3.974, 4.584, 18.039], [0.51, 4.155, 23.57], [10.092, 1.4, 17.861], [4.368, 3.793, 16.226], [0.578, 3.281, 19.733], [4.012, 4.149, 23.564], [0.58, 4.605, 18.128], [6.114, 3.902, 18.307], [9.27, 1.757, 21.56], [2.265, 8.253, 23.143], [3.98, 8.51, 19.369], [8.258, 1.379, 16.308], [7.168, 9.822, 15.531], [7.583, 0.813, 19.444], [7.512, 4.15, 23.566], [7.444, 5.788, 19.728], [9.266, 9.727, 21.756], [8.943, 3.965, 18.423], [0.466, 0.679, 19.963], [5.763, 4.474, 21.751], [2.258, 7.257, 19.405], [2.253, 5.87, 17.956], [4.015, 6.956, 23.51], [2.263, 7.004, 21.556], [9.275, 7.007, 21.557], [3.625, 0.831, 15.706], [7.513, 5.589, 22.039], [0.551, 8.525, 19.479], [2.261, 4.477, 21.755], [7.514, 0.339, 22.043], [4.016, 9.398, 23.568], [7.512, 9.399, 23.569], [0.516, 9.403, 23.573], [4.245, 2.513, 14.831], [8.673, 7.524, 14.679], [6.216, 9.063, 18.131], [9.35, 6.656, 17.597], [7.371, 5.432, 11.924], [7.106, 8.308, 14.615], [6.283, 8.777, 13.129], [0.73, 0.88, 15.741], [7.49, 3.152, 20.198], [8.884, 9.391, 18.284], [0.556, 3.691, 12.691], [3.249, 5.165, 10.83], [0.732, 6.588, 15.608], [9.758, 7.453, 16.069], [7.421, 10.386, 17.701], [0.842, 0.289, 13.145], [10.004, 2.121, 16.182], [6.137, 7.015, 15.246], [5.637, 0.989, 17.733], [6.052, 2.01, 14.154], [2.235, 3.392, 17.924], [10.048, 10.196, 12.193], [2.128, 0.251, 14.57], [0.025, 3.749, 16.391], [2.131, 7.596, 15.937], [8.625, 4.88, 13.036]]}, "run_times": ["melt and quench of 2 cells with the learned potential PET-MAD, 64 runs (169 atoms): 3,325 to 6,371 s each on 4 vCPUs (AMD EPYC, Intel Xeon).", "r²SCAN relaxation, 128 runs (169 atoms): 109 to 1,990 s each on 16 vCPUs (AMD EPYC, Intel Xeon).", "HSE06 single point, 4 runs (169 atoms): 419 to 728 s each on 16 vCPUs (AMD EPYC, Intel Xeon)."]}